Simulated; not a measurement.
{"formula": "K3CrRh2Se6", "space_group": "C2/m", "property": "effective masses", "method": {"name": "r²SCAN without spin–orbit coupling or phonons, as the bare bands' conductivity masses, averaged over each edge's carriers at 300 K", "program": "The DFT code and BoltzTraP2 26.3.1", "known_error": "We have no test on magnets, whose masses depend strongly on the functional."}, "notes": ["A carrier's mass is the harmonic mean over directions.", "The distance to the next band is the least at one k-point, among the states within 0.1 eV of the edge.", "The masses are averaged over magnetic domains.", "The moments are held in their order, which a real crystal may have lost at 300 K. Another order, even of nearly the same energy, can halve or double a heavy mass.", "The remaining notes are on the crystal's structure and ground state.", "r²SCAN can choose the wrong magnetic order, or give one to a crystal that really has none."], "caution": "The crystal's structure or ground state is in some doubt; see the notes after the results.", "values": {"electron_mass_mₑ": 0.58, "electron_masses_by_direction_mₑ": {"along a": 0.45, "along b": 0.49, "normal to the ab plane": 1.1}, "electron_density_of_states_mass_mₑ": 1.8, "effective_density_of_conduction_states_at_300_K_per_cm3": 6e+19, "distance_to_the_next_conduction_band_of_its_spin_eV": 0.1, "hole_mass_mₑ": 1.5, "hole_masses_by_direction_mₑ": {"at 16° from a": 0.95, "along b": 1.6, "at 16° from the normal to the ab plane": 3.7}, "hole_density_of_states_mass_mₑ": 2.4, "effective_density_of_valence_states_at_300_K_per_cm3": 9.3e+19, "distance_to_the_next_valence_band_of_its_spin_eV": 0.01}, "structure": {"cell": {"a": 6.642, "b": 11.507, "c": 7.579, "beta": 107}, "sites": [["K", "2a", 0, 0, 0], ["K", "4g", 0, 0.3339, 0], ["Cr", "2d", 0, 0.5, 0.5], ["Rh", "4h", 0, 0.1667, 0.5], ["Se", "4i", 0.2211, 0, 0.6748], ["Se", "8j", 0.2269, 0.3314, 0.6749]], "relaxed_in": "r²SCAN", "starting_structure": "a calculated one from the Alexandria database"}, "ground_state": {"method": "r²SCAN", "program": "dft", "energy_above_hull_meV_per_atom": 12, "magnetic_order": "antiferromagnetic"}, "notes_on_the_results": {"notes": ["The magnetic cell is twice as large as the crystal's primitive cell. That folds the bands, so the next band can be the same one, brought from another wavevector.", "The remaining notes are on the crystal's structure and ground state.", "Without a U, the gap in r²SCAN of a compound with moments on an open d shell can be several times too narrow."]}, "run_times": {"this_property": ["r²SCAN single point with band energies, 6 runs (24 atoms, 90 k-points, spin-polarised): from 27 s (bands at 1 k-point) to 7.6 min (bands at 320 k-points) on 16 vCPUs, summing to 22 min.", "BoltzTraP2, band interpolation and Boltzmann transport (24 atoms, 20 bands, 557 irreducible k-points): 10 s on 4 vCPUs (AMD EPYC).", "Together these used 5.9 vCPU-hours."]}}